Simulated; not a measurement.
{"formula": "Hf5Ge2Si2", "space_group": "Cmce", "property": "relaxed structure and formation energy", "method": {"name": "r²SCAN", "program": "dft", "known_error": "On alloys and other crystals with few anions or none in our tests, it missed measured formation enthalpies by 0.05 eV per atom and volumes by 1.5% on average. Its competing phases and elements may have used any of our builds. Put on one zero, their energies agreed within 0.13 meV per atom in nine of ten, but about one magnetic run in fifty ended in another state."}, "notes": ["A learned potential took the relaxation's first steps, and DFT finished it. No distortion of lower symmetry was looked for, except any that an order of spins or orbitals brings, so the crystal may be unstable against one.", "The values with spin–orbit coupling rest on a further run, with no atom moved. All the others leave it out.", "The hull is built from a list of measured and predicted phases of these elements, in the same method. Most of those were relaxed by a learned potential and then loosely by DFT, which in a few left the potential's cell as it was.", "In our tests the cohesive energies of 22 transition metals missed by 0.4 eV per atom on average, and a compound carries its elements' errors in proportion.", "The states at the Fermi level are averaged over about 0.1 eV.", "A label such as Hf1 counts that element's sites, in the structure's order.", "The formation energy is relative to hcp Hf, diamond Ge and diamond Si.", "Our list of phases has no other structure of this formula, so none was compared."], "values": {"formation_energy_eV_per_atom": -0.787, "energy_above_hull_meV_per_atom": 19, "cohesive_energy_eV_per_atom": 6.22, "band_gap_eV": 0.0, "states_at_fermi_level_per_eV_per_atom": 0.58, "unenhanced_sommerfeld_coefficient_mJ_per_K2_per_mol_of_atoms": 1.36, "density_g_per_cm3": 10.91, "volume_Å3_per_atom": 18.5, "magnetic_order": "none", "formation_energy_with_spin_orbit_eV_per_atom": -0.789, "band_gap_with_spin_orbit_eV": 0.0, "states_at_fermi_level_with_spin_orbit_per_eV_per_atom": 0.58, "dimensions_of_bonding": 3, "is_polar": false, "nearest_neighbours_Å": {"Si–Si": 2.5, "Hf–Si": 2.73, "Hf–Ge": 2.74}, "neighbours": {"Hf1": "2 Ge at 2.77 Å, 4 Si (2 at 2.77 and 2 at 2.78 Å) and 8 Hf at 3.18 Å", "Hf2": "3 Si (1 at 2.73, 1 at 2.75 and 1 at 2.77 Å), 3 Ge (1 at 2.74 and 2 at 2.79 Å) and 9 Hf at 3.18 to 3.71 Å", "Ge": "7 Hf (2 at 2.74, 1 at 2.77 and 4 at 2.79 Å)", "Si": "1 Si at 2.50 Å and 8 Hf at 2.73 to 2.78 Å"}, "shortest_distances_of_other_pairs_Å": {"Ge–Ge": 3.71, "Ge–Si": 3.92}, "lowest_mixture_of_other_formulas": [{"formula": "Hf5Ge4", "space_group": "Pnma", "share_of_atoms": 0.5, "formation_energy_eV_per_atom": -0.763, "structure_is_from": "the Materials Project"}, {"formula": "Hf3Si2", "space_group": "P4/mbm", "share_of_atoms": 0.278, "formation_energy_eV_per_atom": -0.843, "structure_is_from": "the Materials Project"}, {"formula": "HfSi", "space_group": "Pnma", "share_of_atoms": 0.222, "formation_energy_eV_per_atom": -0.857, "structure_is_from": "the Materials Project"}], "energy_above_that_mixture_meV_per_atom": 19}, "structure": {"cell": {"a": 13.486, "b": 7.048, "c": 7.008}, "sites": [["Hf", "4a", 0, 0, 0], ["Hf", "16g", 0.1337, 0.1683, 0.3323], ["Ge", "8d", 0.2054, 0, 0], ["Si", "8f", 0, 0.1262, 0.6255]], "relaxed_in": "r²SCAN", "before_relaxation": {"source": "a calculated one from the Alexandria database", "space_group": "Cmce", "cell": {"a": 13.561, "b": 7.07, "c": 7.033}, "sites": [["Hf", "4a", 0, 0, 0], ["Hf", "16g", 0.1336, 0.1687, 0.3318], ["Ge", "8d", 0.2059, 0, 0], ["Si", "8f", 0, 0.1263, 0.6256]]}}, "notes_on_the_results": {"notes": ["The relaxed crystal is itself among the listed phases, one from Alexandria.", "No lower state came from starting with parallel or opposed spins."]}, "run_times": {"relaxation_and_ground_state": ["The learned potential PET-MAD, first guess at the structure, which DFT may not use (18 atoms): 13 s on 4 vCPUs (AMD EPYC).", "r²SCAN single point, 11 runs (18 atoms): from 13 s (96 k-points, light settings) to 1.7 min (96 k-points, spin-polarised, light settings) on 4 vCPUs, summing to 9.6 min.", "r²SCAN relaxation (18 atoms, 128 k-points, 7 steps): 57 s on 4 vCPUs (AMD EPYC).", "r²SCAN single point with band energies (18 atoms, 128 k-points, bands at 127 k-points): 49 s on 4 vCPUs (AMD EPYC 9R05).", "r²SCAN single point with density of states (18 atoms, 64 k-points, 512-point k-mesh for the density of states): 65 s on 4 vCPUs (Intel Xeon 6975P-C).", "r²SCAN+SOC single point with density of states (18 atoms, 64 k-points, 512-point k-mesh for the density of states): 83 s on 16 vCPUs (AMD EPYC).", "Together these used 73 vCPU-minutes."]}}